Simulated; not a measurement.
{"formula": "Y2MgPt3Ge4", "space_group": "P-4m2", "property": "Bader charges", "method": {"name": "r²SCAN, with Bader's analysis of the density", "program": "our DFT code", "known_error": "In our tests on over 100 crystals, our DFT code's and VASP's mean charges of an element differed by 0.01 e in the median, and by about 0.3 e at most, in perchlorates, where our DFT code's match a calculation with all the electrons."}, "notes": ["Sites are numbered by element in the order of the structure's list, and are given only where an element's atoms differ by 0.05 e or more.", "A Bader charge is not an oxidation state: in a salt it's usually smaller, and in an alloy it also counts how the atoms share the space.", "Our own script averages the atoms' charges, and gives any maximum of the density on a bond between two like atoms of a non-metal or metalloid to those atoms.", "Electrons between the atoms, as in an electride, count as an atom's unless the density has a maximum there.", "The values leave out spin–orbit coupling."], "values": {"mean_charges_e": {"Y": 1.79, "Mg": 1.6, "Pt": -1.46, "Ge": -0.2}, "charges_of_unlike_sites_e": {"Pt1": -1.52, "Pt2": -1.43, "Ge1": 0.38, "Ge2": 0.39, "Ge3": -0.79}, "mean_basin_volumes_Å3": {"Y": 15.8, "Mg": 5.5, "Pt": 25.1, "Ge": 18.6}}, "structure": {"cell": {"a": 4.108, "c": 11.079}, "sites": [["Y", "2g", 0, 0.5, 0.2471], ["Mg", "1a", 0, 0, 0], ["Pt", "1b", 0.5, 0.5, 0], ["Pt", "2g", 0, 0.5, 0.6329], ["Ge", "1c", 0.5, 0.5, 0.5], ["Ge", "1d", 0, 0, 0.5], ["Ge", "2g", 0, 0.5, 0.8531]], "relaxed_in": "r²SCAN", "starting_structure": "a calculated one from the Alexandria database"}, "ground_state": {"method": "r²SCAN", "program": "our DFT code", "energy_above_hull_meV_per_atom": 49, "magnetic_order": "none"}, "run_times": {"this_property": ["Our DFT code, r²SCAN single point with Bader charges (10 atoms, 432 k-points): 32 s on 4 vCPUs (AMD EPYC)."]}}